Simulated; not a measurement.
{"formula": "CdGaSbS", "space_group": "R3m", "property": "spin–orbit splittings at the band edges", "method": {"name": "r²SCAN with spin–orbit coupling", "program": "dft", "known_error": "In our tests on 11 semiconductors with no atom heavier than tellurium, r²SCAN's split-off energies were typically 5% under the measured ones (in Carrier and Wei, arXiv:cond-mat/0403409), while its gaps are usually too narrow, and its spin splittings have had only one test against measurement (Sakano et al., arXiv:1205.3005)."}, "notes": ["The bands, and so the gap, were made self-consistent with spin–orbit coupling, with no atom moved.", "The remaining notes are on the crystal's structure and ground state.", "Without spin–orbit coupling, a narrow gap in r²SCAN+rVV10 of a compound of Sb, Te, Hg or Tl can be too wide as well as too narrow.", "With spin–orbit coupling a gap in r²SCAN+rVV10 is usually too narrow, so it needn't be nearer the real one than the gap without."], "caution": "Some of these results are doubtful; see the notes after them.", "values": {"r²SCAN_gap_without_the_coupling_eV": 0.56, "r²SCAN_gap_with_the_coupling_eV": 0.36, "valence_top_at": "Γ", "conduction_bottom_at": "Γ", "valence_spin_splitting_meV": 0, "valence_spin_splitting_coefficient_α_eV_Å": "under 0.05", "conduction_spin_splitting_meV": 1, "conduction_spin_splitting_coefficient_α_eV_Å": 0.21}, "structure": {"cell": {"a": 4.238, "c": 20.653}, "sites": [["Cd", "3a", 0, 0, 0], ["Ga", "3a", 0, 0, 0.489], ["Sb", "3a", 0, 0, 0.8655], ["S", "3a", 0, 0, 0.3762]], "relaxed_in": "r²SCAN+rVV10", "starting_structure": "a calculated one, made by putting other elements into a structure from the Materials Project or the Crystallography Open Database and relaxing it with the learned potential PET-OMat"}, "ground_state": {"method": "r²SCAN+rVV10", "program": "dft", "energy_above_hull_meV_per_atom": 14, "magnetic_order": "none"}, "notes_on_the_results": {"notes": ["r²SCAN's gap with the coupling, 0.36 eV, is well under HSE06's with spin–orbit coupling, 0.68, which can make the spin splittings many times too large.", "Without the coupling, neither edge is a threefold level that lies clear of the other bands, so no split-off energy is given.", "Spins at the valence edge: the band's two branches lie within 1 meV of each other. Near Γ they have no splitting that is linear in k, or one with a coefficient under 0.05 eV Å.", "Spins at the conduction edge: the band's two branches lie within 1 meV of each other. Near Γ they part by 2αk, with a linear coefficient α of 0.21 eV Å across [0 0 1] and next to nothing along it. The spins circle round the point at right angles to k, in Rashba's pattern. Their component along any one axis makes up at most 50% of their squared length, with each direction of k weighted by its splitting squared."]}, "run_times": {"this_property": ["r²SCAN single point, 2 runs (4 atoms): 3 s (392 k-points) and 4 s (108 k-points) on 4 vCPUs.", "r²SCAN single point with band energies, 3 runs (4 atoms, 242 k-points): from 5 s (bands at 12 k-points) to 17 s (bands at 150 k-points) on 4 vCPUs (Intel Xeon), summing to 30 s.", "r²SCAN+SOC single point with band energies (4 atoms, 196 k-points, with a search for the band edges): 13 s on 16 vCPUs (AMD EPYC).", "Together these used 5.9 vCPU-minutes."]}}